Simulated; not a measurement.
{"title": "Zn(CH₃)₂(g) → ZnCH₃* + CH₃*, at two bonded surface atoms (bare Ga and bare As) on GaAs(110)", "sort": "dissociative adsorption", "process": "epitaxy on GaAs from the vapour, or its doping, pretreatment or contamination", "equation": "Zn(CH₃)₂(g) → ZnCH₃* + CH₃*", "surface": "GaAs(110): unreconstructed, and the face of cleavage rather than the usual one of growth. It is clean. The site is two bonded surface atoms (Ga and As), which are bare. In the equation, * marks a group on the surface.", "molecules": ["dimethylzinc"], "series": [{"series": "dissociative adsorption, as the face changes (reaction: Zn(CH₃)₂(g) → ZnCH₃* + CH₃*; crystal: GaAs; cover of the other sites: none)", "what_changes": "the face", "here": "(110), at two bonded surface atoms (bare Ga and bare As)"}, {"series": "dissociative adsorption, as the reaction changes (crystal: GaAs; face: (110); cover of the other sites: none; at two bonded surface atoms (bare Ga and bare As))", "what_changes": "the reaction", "here": "Zn(CH₃)₂(g) → ZnCH₃* + CH₃*"}, {"series": "dissociative adsorption, as the crystal changes (reaction: Zn(CH₃)₂(g) → ZnCH₃* + CH₃*; face: (110); cover of the other sites: none; site: two bonded surface atoms)", "what_changes": "the crystal", "here": "GaAs, at two bonded surface atoms (bare Ga and bare As)"}, {"series": "dissociative adsorption, as the site changes (reaction: Zn(CH₃)₂(g) → ZnCH₃* + CH₃*; crystal: GaAs; face: (110); cover of the other sites: none)", "what_changes": "the site", "here": "at two bonded surface atoms (bare Ga and bare As)"}], "method": {"slab": "The slab has 5 atomic layers, and was built at the bulk's r²SCAN+rVV10 lattice constants. Its lowest layer is held, as is the underside's ending of H. The top's reconstruction and cover were chosen, and weren't tested against others. For this record DFT relaxed all but the 24 held atoms of the slab's 72 (Ga₃₀As₃₀H₁₂), in a periodic cell of 11.98 by 11.30 Å at 90° (1.35 nm²) that is 25 Å high.", "dft": "Plane-wave PAW DFT in our DFT code, with a cutoff of 510 eV (around which the plane waves fade out), a 2×2 mesh of k-points shifted from Γ by 0.5 and 0.5 of a step, Gaussian smearing of 0.02 eV and a dipole correction. Each gas is one molecule in a box, at the same cutoff. Structures were converged on r²SCAN+rVV10's own forces, to 0.03 eV/Å unless a doubt says otherwise, by our optimiser, in which a learned potential only chooses the next point. Each energy is then a single point with a search for lower electronic states, magnetic ones included. The values in HSE06-D3(BJ), rev-vdW-DF2, RPBE and ωB97M-V are such single points on r²SCAN+rVV10's structures, and not those methods' own minima or saddles. RPBE has no dispersion term, so can put a state that dispersion binds, as it does a large adsorbed molecule, far too high.", "search": "Paths were searched with the potential PET-MAD (PET-MAD-S 1.6, learned from r²SCAN without spin), with D3(BJ) added. From 2 choices of reacting atoms it relaxed 101 poses with the bonds half made, tried to climb from 18 of them to saddles, and drove the bonds from 10 other starts, and found 14 paths, repeats included. The choices were of these sorts: ZnCH₃ goes to the Ga atom and CH₃ to the As atom; ZnCH₃ goes to the As atom and CH₃ to the Ga atom. 2 of the lowest paths were then tried in DFT. The record gives one that runs downhill from the gas if there is one, and otherwise the lowest, preferring those without side reactions. Each saddle has a negative curvature in DFT, and was followed down on both sides. A lower path, or another reaction altogether, may exist. Any barrier between the gas and the path's start wasn't searched for in DFT.", "zero_point_terms": "They are harmonic, from the vibrations of 15 atoms at and around the reacting bonds, with all the others held. Each is for r²SCAN+rVV10's own states, and needn't suit a method whose value is between others.", "warnings": "The optimiser's points go through the program's interface for dynamics, which can warn of a trajectory's energy whenever the search jumps to an unrelated structure. A real change of electronic state at a given structure shows against its single point, and is then listed as a doubt."}, "known_errors": ["This sort of step missed our check against measurements. Against 3 measured activation energies of hydrides' and HCl's sticking on Si(001) and Ge(001), with zero-point terms added and the lowest of our mechanisms for each, r²SCAN+rVV10 was off by 0.33 eV on average (98% of their mean size), and too low in each. On the same structures the error was 0.26 eV (77%) in HSE06-D3(BJ), 0.21 eV (62%) in rev-vdW-DF2, 0.19 eV (57%) in RPBE. An apparent activation energy of sticking is only a rough measure of the saddle's energy from the gas.", "In 94 random steps of this kind, a second search with two to four times the tries found a path more than 0.1 eV lower, or one with no barrier, in 6, where barriers averaged 1.0 eV. Six slower ones hadn't ended, and neither search can find a mechanism that wasn't among its routes.", "On our structures, mostly of non-metals, VASP's single points repeated 133 of r²SCAN+rVV10's barriers to 0.008 eV on average (1% of their mean size), and 159 reaction energies to 0.012 eV (1%). A finer k-mesh moved such values by under 0.01 eV on average (under 1%), and by 0.17 eV at most.", "Energies are electronic ones, extrapolated to no smearing, with no zero-point, thermal or entropy terms and no spin–orbit coupling. They hold for this slab and coverage, and the slab's size wasn't varied for this case."], "doubts": ["Some of these results are doubtful; see the notes after them."], "reacting_bonds": {"site_and_mechanism": "ZnCH₃ goes to the As atom and CH₃ to the Ga atom", "bonds_to_form": ["Zn73–As2", "C74–Ga5"], "bonds_to_break": ["Zn73–C74"]}, "outcome": "One saddle was found on the path.", "values": [{"quantity": "barrier", "definition": "The energy of the saddle less that of the path's start.", "eV": {"r²SCAN+rVV10": 0.01, "HSE06-D3(BJ)": 0.0, "rev-vdW-DF2": 0.06, "RPBE": 0.06, "ωB97M-V": 0.02}, "agreement": "The slab's 4 methods with dispersion span 0.06 eV.", "zero_point_term_to_add_eV": {"r²SCAN+rVV10": 0.0}}, {"quantity": "saddle's energy from the gas", "definition": "The energy of the saddle less that of the reactants apart. It's negative where the saddle lies below the gas's level.", "eV": {"r²SCAN+rVV10": -0.57, "HSE06-D3(BJ)": -0.67, "rev-vdW-DF2": -0.23, "RPBE": 0.44, "ωB97M-V": -0.48}, "agreement": "The slab's 4 methods with dispersion agree on the sign, and span 0.44 eV, or 77% of r²SCAN+rVV10's value. RPBE, without dispersion, has the opposite sign to r²SCAN+rVV10.", "zero_point_term_to_add_eV": {"r²SCAN+rVV10": 0.03}}, {"quantity": "reverse barrier", "definition": "The energy of the saddle less that of the path's end.", "eV": {"r²SCAN+rVV10": 0.8, "HSE06-D3(BJ)": 0.9, "rev-vdW-DF2": 0.85, "RPBE": 0.78, "ωB97M-V": 0.94}, "agreement": "The slab's 4 methods with dispersion span 0.14 eV, or 17% of r²SCAN+rVV10's value.", "zero_point_term_to_add_eV": {"r²SCAN+rVV10": -0.03}}, {"quantity": "largest rise", "definition": "Each method's own largest rise from one state to a later one, between the reactants and the products, among the states that it calculated. In r²SCAN+rVV10 it's from the path's start to the saddle.", "eV": {"r²SCAN+rVV10": 0.01, "HSE06-D3(BJ)": 0.0, "rev-vdW-DF2": 0.06, "RPBE": 0.44, "ωB97M-V": 0.02}, "agreement": "The slab's 4 methods with dispersion span 0.06 eV.", "zero_point_term_to_add_eV": {"r²SCAN+rVV10": 0.0}}, {"quantity": "adsorption energy", "definition": "The energy of the path's start less that of the reactants apart. It's negative where the gas binds, before it reacts. Only places near the reacting sites were searched.", "eV": {"r²SCAN+rVV10": -0.58, "HSE06-D3(BJ)": -0.66, "rev-vdW-DF2": -0.28, "RPBE": 0.38, "ωB97M-V": -0.5}, "agreement": "The slab's 4 methods with dispersion agree on the sign, and span 0.38 eV, or 66% of r²SCAN+rVV10's value. RPBE, without dispersion, has the opposite sign to r²SCAN+rVV10.", "zero_point_term_to_add_eV": {"r²SCAN+rVV10": 0.03}}, {"quantity": "reaction energy", "definition": "The energy of the path's end less that of the reactants apart. It's negative where the step releases energy. The product is the minimum in which this path ends, and may not be the lowest.", "eV": {"r²SCAN+rVV10": -1.38, "HSE06-D3(BJ)": -1.57, "rev-vdW-DF2": -1.08, "RPBE": -0.33, "ωB97M-V": -1.42}, "agreement": "The slab's 4 methods with dispersion agree on the sign, and span 0.49 eV, or 36% of r²SCAN+rVV10's value. RPBE, without dispersion, has the same sign as r²SCAN+rVV10.", "zero_point_term_to_add_eV": {"r²SCAN+rVV10": 0.06}}], "rate_constants": {"about": "log₁₀ of rates in s⁻¹ over one saddle at one site, by harmonic transition-state theory. Each takes its method's energies, and r²SCAN+rVV10's quantum vibrations of the atoms that the zero-point terms cover, with those under 50 cm⁻¹ raised to that. The spread is that of the methods with dispersion. It isn't the whole error, since tunnelling, other paths, anharmonic motion and the other atoms' entropy are left out. None is given where a barrier is too low for the theory, or from a molecule that the method binds by under 3kT. They haven't been checked against measurements, and aren't rates of growth or etching.", "tables": [{"of": "From the gas over the saddle. It's for a free site and an ideal gas at 1 Torr, and holds while adsorbed molecules mostly desorb again. None is given where they would mostly fill the site.", "rates": [{"celsius": 400, "log10_per_second": {"r²SCAN+rVV10": null, "HSE06-D3(BJ)": null, "rev-vdW-DF2": 2.7, "RPBE": -2.3, "ωB97M-V": 4.6}}, {"celsius": 550, "log10_per_second": {"r²SCAN+rVV10": null, "HSE06-D3(BJ)": null, "rev-vdW-DF2": 2.5, "RPBE": -1.6, "ωB97M-V": 4.1}}, {"celsius": 700, "log10_per_second": {"r²SCAN+rVV10": 4.3, "HSE06-D3(BJ)": null, "rev-vdW-DF2": 2.5, "RPBE": -1.0, "ωB97M-V": 3.8}}]}, {"of": "From the path's start over the saddle. The molecule can desorb instead, so this doesn't rank gases by how readily they react.", "rates": [{"celsius": 400, "log10_per_second": {"r²SCAN+rVV10": null, "HSE06-D3(BJ)": null, "rev-vdW-DF2": 11.8, "RPBE": null, "ωB97M-V": null}}, {"celsius": 550, "log10_per_second": {"r²SCAN+rVV10": null, "HSE06-D3(BJ)": null, "rev-vdW-DF2": 11.9, "RPBE": null, "ωB97M-V": null}}, {"celsius": 700, "log10_per_second": {"r²SCAN+rVV10": null, "HSE06-D3(BJ)": null, "rev-vdW-DF2": 11.9, "RPBE": null, "ωB97M-V": null}}]}, {"of": "Backwards from the path's end over the saddle.", "rates": [{"celsius": 400, "log10_per_second": {"r²SCAN+rVV10": 6.9, "HSE06-D3(BJ)": 6.2, "rev-vdW-DF2": 6.5, "RPBE": 7.1, "ωB97M-V": 5.9}, "spread_in_decades": 1.0}, {"celsius": 550, "log10_per_second": {"r²SCAN+rVV10": 8.0, "HSE06-D3(BJ)": 7.4, "rev-vdW-DF2": 7.7, "RPBE": 8.1, "ωB97M-V": 7.1}, "spread_in_decades": 0.9}, {"celsius": 700, "log10_per_second": {"r²SCAN+rVV10": 8.7, "HSE06-D3(BJ)": 8.2, "rev-vdW-DF2": 8.5, "RPBE": 8.9, "ωB97M-V": 8.0}, "spread_in_decades": 0.7}]}]}, "states": {"about": "All of these are r²SCAN+rVV10's, unless a key names another method. An atom's number is its place in the cell, and a bonded neighbour is any atom within about 1.3 times the sum of the covalent radii, which at a saddle can be a mere contact. Energies count from the surface before the step, with any arriving gas far away. An imaginary wavenumber is from DFT's curvature along a direction that the optimiser's model gave, so its size is a lower limit. A slab's gap and edges are those of the whole thin slab at its k-points, surface states and underside included, so they aren't the material's own. Those points omit Γ, so they can overstate even the slab's gap, and serve only to compare states. Where a molecule has no bound empty level, its LUMO is a state of its box. The dipole is the whole cell's, and is positive where its positive end is on top.", "in_order": [{"state": "the surface before the step", "is": "a minimum", "bonded_neighbours_Å": {"As2": "Ga5 2.42, Ga4 2.42, Ga14 2.47", "Ga5": "As17 2.41, As2 2.42, As3 2.42"}, "bader_charges_e": {"As2": -0.63, "Ga5": 0.68}, "gap_eV": {"r²SCAN+rVV10": 1.73, "HSE06-D3(BJ)": 2.11}, "band_edges_from_the_vacuum_eV": {"r²SCAN+rVV10": {"highest_filled": -5.48, "lowest_empty": -3.75}, "HSE06-D3(BJ)": {"highest_filled": -5.66, "lowest_empty": -3.54}}, "dipole_e_Å": -0.12}, {"state": "the arriving gas", "is": "a molecule of ZnC₂H₆", "lengths_Å": {"Zn73–C74": 1.91}, "bonded_neighbours_Å": {"Zn73": "C78 1.91, C74 1.91", "C74": "H77 1.09, H75 1.09, H76 1.09, Zn73 1.91"}, "bader_charges_e": {"Zn73": 0.8, "C74": -0.37}, "homo_lumo_gap_eV": {"r²SCAN+rVV10": 5.88, "HSE06-D3(BJ)": 6.15}}, {"state": "the path's start", "is": "a minimum", "energy_eV": -0.58, "lengths_Å": {"Zn73–As2": 2.96, "C74–Ga5": 2.35, "Zn73–C74": 2.03}, "bonded_neighbours_Å": {"As2": "Ga4 2.41, Ga14 2.44, Ga5 2.47, Zn73 2.96", "Ga5": "C74 2.35, As17 2.42, As2 2.47, As3 2.47, Zn73 2.60", "Zn73": "C78 1.92, C74 2.03, Ga5 2.60, As3 2.93, As2 2.96", "C74": "H75 1.09, H77 1.10, H76 1.10, Zn73 2.03, Ga5 2.35"}, "bader_charges_e": {"As2": -0.72, "Ga5": 0.77, "Zn73": 0.82, "C74": -0.51, "sum over the atoms from the gas": 0.05}, "gap_eV": {"r²SCAN+rVV10": 1.76, "HSE06-D3(BJ)": 2.15}, "dipole_e_Å": 0.07, "other_bonds_since_the_reactants": "As3–Zn73 and Ga5–Zn73 formed"}, {"state": "the saddle", "is": "a saddle", "energy_eV": -0.57, "lengths_Å": {"Zn73–As2": 2.76, "C74–Ga5": 2.19, "Zn73–C74": 2.15}, "angles_deg": {"C74–Zn73–As2": 92, "Zn73–C74–Ga5": 71}, "imaginary_wavenumber_per_cm": 42, "bonded_neighbours_Å": {"As2": "Ga4 2.41, Ga14 2.44, Ga5 2.49, Zn73 2.76", "Ga5": "C74 2.19, As17 2.41, As3 2.48, As2 2.49, Zn73 2.53", "Zn73": "C78 1.93, C74 2.15, Ga5 2.53, As2 2.76, As3 2.87", "C74": "H75 1.09, H76 1.10, H77 1.10, Zn73 2.15, Ga5 2.19"}, "bader_charges_e": {"As2": -0.77, "Ga5": 0.79, "Zn73": 0.83, "C74": -0.53, "sum over the atoms from the gas": 0.07}, "gap_eV": {"r²SCAN+rVV10": 1.74, "HSE06-D3(BJ)": 2.13}, "dipole_e_Å": 0.06, "other_bonds_since_the_reactants": "As3–Zn73 formed"}, {"state": "the path's end", "is": "a minimum", "energy_eV": -1.38, "lengths_Å": {"Zn73–As2": 2.34, "C74–Ga5": 1.97, "Zn73–C74": 5.02}, "bonded_neighbours_Å": {"As2": "Zn73 2.34, Ga4 2.42, Ga14 2.46, Ga5 2.58", "Ga5": "C74 1.97, As3 2.45, As17 2.48, As2 2.58", "Zn73": "C78 1.92, As2 2.34", "C74": "H76 1.09, H75 1.09, H77 1.09, Ga5 1.97"}, "bader_charges_e": {"As2": -0.79, "Ga5": 0.94, "Zn73": 0.68, "C74": -0.4, "sum over the atoms from the gas": -0.05}, "gap_eV": {"r²SCAN+rVV10": 1.78, "HSE06-D3(BJ)": 2.18}, "dipole_e_Å": 0.07}]}, "structures": {"about": "Positions in Å of the reacting groups and the atoms that hold them, with the vacuum along +z. The slab is periodic in its plane, so two bonded atoms may be printed a cell apart. The minima and saddles are r²SCAN+rVV10's.", "the path's start": "As2 3.99 1.15 15.44; As3 7.99 1.15 15.43; Ga4 1.99 2.35 14.84; Ga5 5.99 2.53 15.04; Ga14 3.99 -0.06 13.32; As17 5.99 4.17 13.25; Zn73 6.01 1.73 17.51; C74 5.98 3.72 17.07; H75 6.94 4.07 17.45; H76 5.72 4.41 16.26; H77 5.19 3.92 17.80; C78 6.05 0.24 18.72; H79 6.95 0.26 19.33; H80 5.18 0.25 19.38; H81 6.04 -0.68 18.14", "the saddle": "As2 4.00 1.16 15.41; As3 7.97 1.15 15.42; Ga4 1.98 2.35 14.85; Ga5 5.99 2.61 15.07; Ga14 4.00 -0.08 13.31; As17 5.99 4.19 13.24; Zn73 5.90 1.57 17.37; C74 5.94 3.68 16.98; H75 6.93 4.03 17.29; H76 5.47 4.49 16.41; H77 5.29 3.63 17.86; C78 5.97 0.28 18.80; H79 6.88 0.40 19.39; H80 5.11 0.39 19.46; H81 5.96 -0.72 18.37", "the path's end": "As2 4.01 1.34 15.22; As3 7.99 1.10 15.51; Ga4 1.89 2.41 14.76; Ga5 6.17 2.74 15.41; Ga14 4.00 -0.08 13.22; As17 6.00 4.09 13.34; Zn73 3.05 -0.31 16.57; C74 5.95 3.76 17.08; H75 6.79 4.44 17.21; H76 5.03 4.34 17.07; H77 5.92 3.06 17.92; C78 2.29 -1.64 17.74; H79 2.98 -2.45 17.94; H80 2.04 -1.15 18.68; H81 1.36 -2.05 17.33"}, "notes_on_the_results": {"doubts": ["Another proposed path, which might be lower, came to nothing in DFT. It reacted in another way first.", "One of the potential's lowest adsorbed complexes reacted as DFT relaxed it, by this step or another, so there may be a way with no barrier, or a deeper well before the saddle."]}, "run_times": ["relaxations with the learned potential PET-MAD and D3(BJ) (72 atoms): 32 s on 8 vCPUs (AMD EPYC).", "search for the step's paths with the learned potential PET-MAD and D3(BJ) (81 atoms): 1,806 s on 16 vCPUs (AMD EPYC).", "r²SCAN+rVV10 relaxation in our DFT code, with the learned potential PET-MAD choosing the steps, 4 runs (72 to 81 atoms): 54 to 435 s each on 16 vCPUs (AMD EPYC, Intel Xeon).", "r²SCAN+rVV10 single point in our DFT code, with a search for lower electronic states, 7 runs (72 to 81 atoms): 107 to 280 s each on 16 vCPUs (AMD EPYC, Intel Xeon).", "r²SCAN+rVV10 relaxation of a molecule in our DFT code, with the learned potential PET-MAD choosing the steps (9 atoms): 16 s on 8 vCPUs (AMD EPYC).", "r²SCAN+rVV10 single point of a molecule in our DFT code, with a search for lower electronic states (9 atoms): 17 s on 8 vCPUs (AMD EPYC).", "r²SCAN+rVV10 search for saddles and their ends in our DFT code, with the learned potential PET-MAD choosing the steps (81 atoms): 5,173 s on 16 vCPUs (Intel Xeon).", "rev-vdW-DF2 single point of a molecule in our DFT code, with a search for lower electronic states (9 atoms): 94 s on 8 vCPUs (Intel Xeon).", "RPBE single point of a molecule in our DFT code, with a search for lower electronic states (9 atoms): 56 s on 8 vCPUs (Intel Xeon).", "HSE06-D3(BJ) single point of a molecule in our DFT code, with a search for lower electronic states (9 atoms): 121 s on 8 vCPUs (Intel Xeon).", "ωB97M-V single point of a molecule in our DFT code, with a search for lower electronic states (9 atoms): 247 s on 8 vCPUs (Intel Xeon).", "rev-vdW-DF2 single point in our DFT code, with a search for lower electronic states (72 atoms): 115 s on 16 vCPUs (Intel Xeon).", "RPBE single point in our DFT code, with a search for lower electronic states (72 atoms): 56 s on 16 vCPUs (AMD EPYC).", "HSE06-D3(BJ) single point in our DFT code, with a search for lower electronic states (72 atoms): 862 s on 16 vCPUs (Intel Xeon).", "ωB97M-V single point in our DFT code, with a search for lower electronic states (72 atoms): 2,926 s on 16 vCPUs (AMD EPYC).", "rev-vdW-DF2 single points on 3 structures in our DFT code, with a search for lower electronic states (81 atoms): 385 s on 16 vCPUs (Intel Xeon).", "RPBE single points on 3 structures in our DFT code, with a search for lower electronic states (81 atoms): 550 s on 16 vCPUs (Intel Xeon).", "HSE06-D3(BJ) single points on 3 structures in our DFT code, with a search for lower electronic states (81 atoms): 2,904 s on 16 vCPUs (Intel Xeon).", "ωB97M-V single points on 3 structures in our DFT code, with a search for lower electronic states (81 atoms): 14,462 s on 16 vCPUs (AMD EPYC 9755).", "r²SCAN+rVV10 force constants by finite differences in our DFT code, 4 runs (72 to 81 atoms): 800 to 4,753 s each on 16 vCPUs (AMD EPYC, Intel Xeon).", "r²SCAN+rVV10 force constants by finite differences in our DFT code (9 atoms): 778 s on 8 vCPUs (Intel Xeon)."]}